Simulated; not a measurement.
{"formula": "Ni2PdTiO6", "space_group": "R3", "property": "lattice thermal conductivity", "of": {"temperature_K": 300}, "method": {"name": "the phonons' Boltzmann equation with three-phonon, four-phonon and isotope scattering but none by spins, and wave-like tunnelling between branches, on forces from r²SCAN+U", "program": "The DFT code, phono3py 4.13 and FourPhonon 1.3, with our own scripts for the force constants", "known_error": "In our test of r²SCAN near 300 K on 44 crystals that are bonded in three dimensions, it lay typically 13% above single crystals' measured values and 50% above polycrystals', and one in ten was off by a factor of 2. None of those was a metal or a magnet, or held hydrogen."}, "notes": ["Ni and Pd are ordered here on sites with like surroundings, over which a real sample may mix them at random. The conductivity is the ordered model's. Scattering by disorder is left out, so the disordered alloy's may be several times lower, above all where it mixes unlike masses.", "The conductivity is a mean over directions, for the perfect lattice as it is at 0 K, whether or not that survives to this temperature.", "The force constants were fitted to the forces in 142 randomly displaced supercells, with Born charges found by perturbation theory with PBEsol+U, on the crystal as relaxed in that, with a U of 6.2 eV on Ni.", "The forces are those of the ferrimagnetic state that was calculated, at 0 K. Heat that the spins carry is left out, and so is their scattering of phonons. That scattering would lower the lattice's part, above all where the spins are disordered. In our test at 300 K, MnF₂, MnO and MnTe, and NiO and Fe₂O₃ with a U, came out at 0.7 to 1.4 times their measured conductivities, but Cr₂O₃ at 3.4 times.", "The strongest bonds set the cubic forces' share, which says little of a loosely held atom.", "The carriers' medians are weighted by the heat that each mode carries, and that of the free path needn't be the product of the other two. These medians follow whichever modes still carry the heat, so more scattering can raise them.", "Branches are counted from the lowest at each wavevector.", "The phonons' mesh has 1,089 wavevectors, and a listed mode's share of the heat is that of all its equivalent wavevectors together. The modes nearest Γ also stand for the longer waves that the mesh misses, so their shares, and those of the lowest frequencies, depend on the mesh.", "Tunnelling between branches is in the conductivity, and is left out of the shares of the heat and of the medians.", "An element's sites are numbered in the order in which the structure lists them.", "The heat capacity and the diffusivity too are the vibrations' alone.", "Wavevectors q are in the reciprocal axes of the conventional cell.", "The remaining notes are on the crystal's structure and ground state.", "In our tests on oxides of divalent Mn or Ni, the gap in r²SCAN with a U was mostly too narrow, by up to 1.8 eV.", "r²SCAN+U can choose the wrong magnetic order, or give one to a crystal that really has none."], "structure": {"cell": {"a": 5.054, "c": 13.764}, "sites": [["Ni", "3a", 0, 0, 0], ["Ni", "3a", 0, 0, 0.4931], ["Pd", "3a", 0, 0, 0.6936], ["Ti", "3a", 0, 0, 0.2019], ["O", "9b", 0.0315, 0.6852, 0.2658], ["O", "9b", 0.037, 0.3549, 0.7672]], "relaxed_in": "r²SCAN+U (U = 2.4 eV on Ni and 1.4 eV on Ti)", "starting_structure": "a calculated one from the Alexandria database"}, "values": {"conductivity_W_per_m_K": 15, "conductivity_by_axis_W_per_m_K": {"a": 15, "b": 15, "c": 15}, "isotopically_pure_conductivity_W_per_m_K": 15, "conductivity_in_100_nm_grains_W_per_m_K": 8.1, "frequency_below_which_heat_is_carried_in_100_nm_grains_cm-1": {"50%": 108, "90%": 218}, "percent_of_heat_by_the_lowest_three_branches_in_100_nm_grains": 80, "lattice_thermal_diffusivity_mm2_per_s": 4.8, "isochoric_heat_capacity_MJ_per_m3_K": 3.11, "heat_carriers": {"median_free_path_nm": 74, "median_speed_km_per_s": 3.7, "median_lifetime_ps": 16, "percent_of_heat_capacity_that_carries_half_the_heat": 0.7}, "frequency_below_which_heat_is_carried_cm-1": {"50%": 79, "90%": 175}, "percent_of_heat_by_frequency_cm-1": {"0 to 50": 19, "50 to 75": 26, "75 to 100": 18, "100 to 125": 16, "125 to 150": 8, "150 to 175": 3, "175 to 200": 2, "200 to 225": 4, "over 225": 5}, "percent_of_heat_by_branch": {"1": 35, "2": 24, "3": 29, "4": 2, "5": 1, "6": 1, "7 to 30": 8}, "modes_that_carry_the_most_heat": [{"branch": 3, "at": "q = (1/11, 0, 0)", "equivalent_wavevectors": 6, "frequency_cm-1": 51, "speed_km_per_s": 7.3, "lifetime_ps": 62, "percent_of_heat": 8.4}, {"branch": 3, "at": "q = (0, 0, 1/3)", "equivalent_wavevectors": 2, "frequency_cm-1": 56, "speed_km_per_s": 6.9, "lifetime_ps": 74, "percent_of_heat": 4.0}, {"branch": 1, "at": "q = (1/11, 0, 0)", "equivalent_wavevectors": 6, "frequency_cm-1": 26, "speed_km_per_s": 3.8, "lifetime_ps": 96, "percent_of_heat": 3.5}, {"branch": 1, "at": "q = (1/11, 0, 1/3)", "equivalent_wavevectors": 6, "frequency_cm-1": 38, "speed_km_per_s": 3.6, "lifetime_ps": 92, "percent_of_heat": 3.0}, {"branch": 2, "at": "q = (1/11, 0, 0)", "equivalent_wavevectors": 6, "frequency_cm-1": 30, "speed_km_per_s": 4.4, "lifetime_ps": 58, "percent_of_heat": 2.8}, {"branch": 1, "at": "q = (0, 1/11, 1/3)", "equivalent_wavevectors": 6, "frequency_cm-1": 37, "speed_km_per_s": 3.6, "lifetime_ps": 78, "percent_of_heat": 2.6}, {"branch": 3, "at": "q = (1/11, 0, 1/3)", "equivalent_wavevectors": 6, "frequency_cm-1": 79, "speed_km_per_s": 7.2, "lifetime_ps": 18, "percent_of_heat": 2.4}, {"branch": 2, "at": "q = (0, 1/11, 1/3)", "equivalent_wavevectors": 6, "frequency_cm-1": 43, "speed_km_per_s": 4.2, "lifetime_ps": 51, "percent_of_heat": 2.2}], "heat_capacity_weighted_anharmonic_linewidth_percent_of_frequency": 1.5, "cubic_forces_at_classical_thermal_displacements_percent_of_harmonic": 15, "four_phonon_percent_of_heat_carrying_phonons_scattering": 4, "tunnelling_percent_of_conductivity": 2}, "ground_state": {"method": "r²SCAN+U", "program": "dft", "energy_above_hull_meV_per_atom": 53, "magnetic_order": "ferrimagnetic"}, "notes_on_the_results": {"notes": ["The conductivity would be 4% higher without four-phonon scattering, and unchanged in the relaxation-time approximation.", "Our own correction for the longest sound waves, which phono3py's mesh samples poorly, gives 14% of the conductivity.", "The grains' walls are taken to scatter every phonon. The conductivity in grains includes 0.32 W/(m K) of tunnelling, which was calculated again with the walls' scattering added to the modes' widths.", "By the fitted force constants, the lowest optical mode at Γ is 185 cm⁻¹, moving the atoms mostly along c, with 73% of its kinetic energy on Ni (42% on Ni2 and 30% on Ni1) and 21% on Ti; and the lowest mode of the waves that double the cell, at q = (0, 1/2, 1), is 125 cm⁻¹, with 36% of its kinetic energy on Ni (19% on Ni2 and 16% on Ni1), 31% on Pd, 20% on O (11% on O1) and 13% on Ti. A mode can be low because its atoms are heavy, so these shares needn't show which atom is held most loosely.", "A separate calculation of its harmonic spectrum, by frozen waves, found no imaginary mode at its own wavevectors.", "The remaining notes are on the crystal's structure and ground state.", "Its opposed Ni moments are equal, as in an antiferromagnet, and it counts as ferrimagnetic only because no symmetry relates their sites."]}, "run_times": {"this_property": ["Drawing of randomly displaced supercells: 2 s on 4 vCPUs (AMD EPYC).", "r²SCAN+U single point, 146 runs (spin-polarised): from 10 s (30 atoms, 18 k-points) to 83 s (50 atoms, 50 k-points) on 16 vCPUs, summing to 56 min.", "PBEsol+U single point, 2 runs (10 atoms, spin-polarised): 12 s (98 k-points) and 27 s (432 k-points) on 4 vCPUs (AMD EPYC).", "PBEsol+U relaxation (10 atoms, 98 k-points, spin-polarised, 5 steps): 18 s on 4 vCPUs (AMD EPYC).", "PBEsol+U single point with band energies (10 atoms, 432 k-points, bands at 93 k-points, spin-polarised): 11 s on 16 vCPUs (AMD EPYC).", "PBEsol+U single point with band energies, 2 runs (10 atoms, 432 k-points, spin-polarised): 27 s (bands at 38 k-points) and 27 s (bands at 15 k-points) on 4 vCPUs (AMD EPYC).", "PBEsol+U DFPT permittivity and Born charges with their ground state (10 atoms, 6×6×6 k-mesh, further k-points of its own for the field's response, spin-polarised): 38 s on 16 vCPUs (AMD EPYC).", "phono3py and FourPhonon, phonon Boltzmann transport with three-phonon scattering and randomly sampled four-phonon processes, after a fit of force constants to given forces (10 atoms, 1,089 three-phonon q-points): 5.1 min on 16 vCPUs (AMD EPYC).", "Together these used 17 vCPU-hours."]}}